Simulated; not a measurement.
{"formula": "La4IrAsS2", "space_group": "P2/m", "property": "Bader charges", "method": {"name": "r²SCAN+rVV10, with Bader's analysis of the density", "program": "our DFT code", "known_error": "In our tests on over 100 crystals, our DFT code's and VASP's mean charges of an element differed by 0.01 e in the median, and by about 0.3 e at most, in perchlorates, where our DFT code's match a calculation with all the electrons."}, "notes": ["Sites are numbered by element in the order of the structure's list, and are given only where an element's atoms differ by 0.05 e or more.", "A Bader charge is not an oxidation state: in a salt it's usually smaller, and in an alloy it also counts how the atoms share the space.", "Our own script averages the atoms' charges, and gives any maximum of the density on a bond between two like atoms of a non-metal or metalloid to those atoms.", "Electrons between the atoms, as in an electride, count as an atom's unless the density has a maximum there.", "The values leave out spin–orbit coupling."], "values": {"mean_charges_e": {"La": 1.62, "Ir": -1.88, "As": -1.71, "S": -1.44}, "charges_of_unlike_sites_e": {"La1": 1.59, "La2": 1.65}, "mean_basin_volumes_Å3": {"La": 22.4, "Ir": 33.3, "As": 33.4, "S": 29.8}}, "structure": {"cell": {"a": 7.329, "b": 4.205, "c": 7.368, "beta": 108.13}, "sites": [["La", "2m", 0.2385, 0, 0.7644], ["La", "2n", 0.2463, 0.5, 0.2442], ["Ir", "1a", 0, 0, 0], ["As", "1f", 0, 0.5, 0.5], ["S", "1e", 0.5, 0.5, 0], ["S", "1g", 0.5, 0, 0.5]], "relaxed_in": "r²SCAN+rVV10", "starting_structure": "a calculated one from the Alexandria database"}, "ground_state": {"method": "r²SCAN+rVV10", "program": "our DFT code", "energy_above_hull_meV_per_atom": 64, "magnetic_order": "none"}, "run_times": {"this_property": ["Our DFT code, r²SCAN+rVV10 single point with Bader charges (8 atoms, 384 k-points): 17 s on 16 vCPUs (AMD EPYC)."]}}